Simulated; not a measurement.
{"formula": "Ti6InGa2", "space_group": "P4_2/mnm", "property": "electric field gradients and quadrupole couplings", "method": {"name": "r²SCAN", "program": "dft", "known_error": "In our tests on 74 crystals, none a known magnet or with a U, 83 quadrupole couplings lay typically 10% from the measured ones, but small ones can be far off, and in four salts with nearly degenerate d orbitals Fe's Mössbauer splittings were mostly 1.6 to 3 times too large."}, "notes": ["The gradients are for atoms at rest. Vzz is the tensor's principal value of largest size. A coupling is the size of eQVzz/h, for the isotope's tabulated quadrupole moment Q (Stone, IAEA, INDC(NDS)-0833, 2021). A site's number counts its element's sites in the structure's order.", "Spin–orbit coupling is left out, which can move the gradients at and beside In. In our tests it moved some heavy elements' by next to nothing, and Bi's in Bi₂Se₃ by over half.", "The remaining notes are on the crystal's structure and ground state.", "r²SCAN can give a metal moments that are too large, or that the real one lacks, and can choose the wrong order."], "caution": "Some of these results are doubtful; see the notes after them.", "structure": {"cell": {"a": 8.84, "c": 3.936}, "sites": [["Ti", "4f", 0.3314, 0.3314, 0], ["Ti", "8i", 0.0138, 0.6643, 0], ["In", "2a", 0, 0, 0], ["Ga", "4g", 0.3274, 0.6726, 0]], "relaxed_in": "r²SCAN", "starting_structure": "a calculated one from the Alexandria database"}, "values": {"sites": {"Ti1": {"Vzz_1e21_V_per_m2": -1.32, "asymmetry": 0.23, "isotope": "49Ti", "quadrupole_coupling_size_MHz": 7.9, "highest_NQR_line_MHz": 1.68}, "Ti2": {"Vzz_1e21_V_per_m2": -1.8, "asymmetry": 0.79, "isotope": "49Ti", "quadrupole_coupling_size_MHz": 10.8, "highest_NQR_line_MHz": 2.15}, "In": {"Vzz_1e21_V_per_m2": -20.3, "asymmetry": 0.4, "isotope": "115In", "quadrupole_coupling_size_MHz": 379, "highest_NQR_line_MHz": 62.3}, "Ga": {"Vzz_1e21_V_per_m2": -2.72, "asymmetry": 0.57, "Vzz_axis": "at right angles to c", "isotope": "69Ga", "quadrupole_coupling_size_MHz": 11.3, "highest_NQR_line_MHz": 5.93}}}, "ground_state": {"method": "r²SCAN", "program": "dft", "energy_above_hull_meV_per_atom": 75, "magnetic_order": "antiferromagnetic"}, "notes_on_the_results": {"notes": ["By Löwdin's projections, Ga's p orbital along the axis of Vzz holds 1.01 electrons, and the two across it 0.88 each on average. These counts move charge from anions to cations, so they compare only between sites with like neighbours, and to about 0.03 electron. In our tests an imbalance of under 0.2 electron followed the gradient poorly.", "At Ti1, Ti2 and In, a coarser mesh of k-points may change the gradient by up to a quarter, or by 0.04 × 10²¹ V/m² where it is small.", "The gradients are those of the magnetic state, whose order, uneven filling of the orbitals or slight distortion can give a site a gradient or an asymmetry that the structure's symmetry forbids. Where it makes a site's atoms differ, the largest is given. Vzz runs from −1.80 to +1.78 at Ti2. An NQR line leaves out the hyperfine field of that order, which would split it.", "The remaining notes are on the crystal's structure and ground state.", "In its magnetic order, a distortion shifts atoms by up to 0.02 Å, which is averaged out in the structure that is given."]}, "run_times": {"this_property": ["r²SCAN single point with electric field gradients, 2 runs (18 atoms, spin-polarised): 3.8 min (288 k-points) and 7.9 min (600 k-points) on 16 vCPUs (Intel Xeon).", "r²SCAN single point (18 atoms, 288 k-points, spin-polarised): 4.4 min on 16 vCPUs (Intel Xeon).", "Together these used 4.3 vCPU-hours."]}}